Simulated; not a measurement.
{"formula": "EuAl4", "space_group": "I4/mmm", "property": "orbital make-up of the electronic states", "method": {"name": "r²SCAN, with Löwdin's projections of the states", "program": "our DFT code", "known_error": "In our tests on 61 crystals, our DFT code and VASP agreed within 0.05 eV on a centre and 1 point on a share nine times in ten, but another choice of orbitals often changes a share by 10 to 60% of itself, and typically moves a centre by 0.1 eV, or by 0.3 for an early metal's d and 0.7 for a metal's p."}, "notes": ["Our DFT code projects the states on free atoms' orbitals, made orthogonal by Löwdin's method, and our own script averages over energy, so counts and shares are approximate.", "A shell's centre is the mean energy of the middle 80% of its filled states, over all its element's atoms, and its marks are the means around their 10% and 90% points. Its count includes its share of the bonds, so a formally empty shell has one too.", "Energies are from the Fermi level, and states are counted down to −12 eV, or −17 for Eu 5d and Al 3p. A shell may have gaps between its marks, so its centre is a mean and needn't be a level. Weight in a distant band can pull a mark far out, and the centre too.", "Densities of states are of both spins, and are converged to about 5%, except beside narrow peaks and in dips. Those at the Fermi level are averaged over about 0.1 eV, so beside a steep edge they take in its tail.", "The rest of the states lies in shells that aren't named, such as most elements' outer s, or in no orbital, as between the atoms. Most metals' empty p shells aren't projected on, so their neighbours' counts and shares take in part of that weight.", "The d shell of Eu is wide enough to take in part of the neighbours' states, so its weight in the filled states and at the Fermi level can be too high.", "These states are calculated without spin–orbit coupling, which would split Eu 4f.", "The remaining notes are on the crystal's structure and ground state.", "r²SCAN puts Eu's filled 4f levels too high, which narrows the gap of a compound of divalent Eu or closes it, and its volume can be 5% too small.", "r²SCAN can choose the wrong magnetic order in a metal."], "caution": "The crystal's structure or ground state is in some doubt; see the notes after the results.", "structure": {"cell": {"a": 4.339, "c": 11.163}, "sites": [["Eu", "2a", 0, 0, 0], ["Al", "4d", 0, 0.5, 0.25], ["Al", "4e", 0, 0, 0.3859]], "relaxed_in": "r²SCAN", "starting_structure": "a calculated one from the Materials Project"}, "values": {"filled_shells": {"Eu 5d": {"electrons_per_atom": 1.8, "centre_eV": -2.97, "lower_mark_eV": -7.2, "upper_mark_eV": -0.6}, "Eu 4f": {"electrons_per_atom": 6.8, "centre_eV": -0.61, "lower_mark_eV": -0.7, "upper_mark_eV": -0.5}, "Al 3p": {"electrons_per_atom": 2.1, "centre_eV": -3.45, "lower_mark_eV": -7.4, "upper_mark_eV": -1.1}}, "states_at_the_fermi_level_per_eV_per_atom": 0.31, "mean_states_per_eV_per_atom_in_ranges_from_the_fermi_level": {"−1.5 to 0 eV": 1.18, "−0.3 to 0 eV": 0.29, "0 to 0.3 eV": 0.35, "0 to 1.5 eV": 0.49}, "shares_at_the_fermi_level_percent": {"Al 3p": 43, "Eu 5d": 19, "Eu 4f": 17, "the rest": 20}, "states_at_the_fermi_level_per_eV_per_atom_of_its_element": {"Eu 5d": 0.3, "Eu 4f": 0.26, "Al 3p": 0.17}}, "ground_state": {"method": "r²SCAN", "program": "our DFT code", "energy_above_hull_meV_per_atom": 0, "magnetic_order": "ferromagnetic", "kind_of_order_is_decided_in_this_method": false}, "notes_on_the_results": {"notes": ["Within 1.5 eV of the Fermi level the density of states, per eV and atom and averaged over about 0.1 eV, is highest (5.80) at −0.60 eV. It stays above half of that from −0.72 to −0.53 eV. Within 1.5 eV of the Fermi level it is lowest (0.27) at −0.05 eV.", "The remaining notes are on the crystal's structure and ground state.", "The magnetic order is undecided, since the lowest states are too close to rank with confidence."]}, "run_times": {"this_property": ["Our DFT code, r²SCAN single point with density of states (5 atoms, 9×9×9 k-mesh, 16×16×16 k-mesh for the density of states, spin-polarised): 17 s on 16 vCPUs (AMD EPYC)."]}}